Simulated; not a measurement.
{"formula": "Ba4FeNbO8", "space_group": "P2_1/c", "property": "band gap", "method": {"name": "HSE06, without phonons or spin–orbit coupling", "program": "dft", "known_error": "In our tests on 44 magnetic insulators of 3d metals, HSE06 missed the measured gap, mostly an edge of absorption, by 0.7 eV on average, and was usually too wide."}, "notes": ["The least direct gap is taken within one spin.", "HSE06's band edges were sought on its k-mesh, at points where the ground state's bands lie at or near their edges, and where its own levels pointed to a narrower gap. So a place that symmetry doesn't fix is usually taken from those bands, and is only rough.", "Excitations within a partly filled d shell can absorb light far below this gap.", "Coordinates of k are in the reciprocal axes of the conventional cell.", "The remaining notes are on the crystal's structure and ground state.", "r²SCAN+U can choose the wrong magnetic order, or give one to a crystal that really has none."], "caution": "The crystal's structure or ground state is in some doubt; see the notes after the results.", "structure": {"cell": {"a": 7.55, "b": 6.005, "c": 21.041, "beta": 98.07}, "sites": [["Ba", "4e", 0.0135, 0.2446, 0.3618], ["Ba", "4e", 0.2016, 0.2282, 0.0478], ["Ba", "4e", 0.3511, 0.7266, 0.2879], ["Ba", "4e", 0.4663, 0.7393, 0.0982], ["Fe", "4e", 0.2359, 0.7197, 0.9404], ["Nb", "4e", 0.1564, 0.2387, 0.2122], ["O", "4e", -0.0005, 0.4973, 0.7513], ["O", "4e", 0.0493, 0.7332, 0.3678], ["O", "4e", 0.1563, 0.6987, 0.5185], ["O", "4e", 0.2626, 0.0895, 0.4452], ["O", "4e", 0.2768, 0.0291, 0.6707], ["O", "4e", 0.2838, 0.007, 0.1773], ["O", "4e", 0.3111, 0.2421, 0.7922], ["O", "4e", 0.4436, 0.6591, 0.4169]], "relaxed_in": "r²SCAN+U (U = 2.5 eV on Fe)", "starting_structure": "a calculated one from the Materials Project"}, "values": {"band_gap_eV": 3.97, "gap_type": "between opposite spins", "valence_top_at": "near k = (0.17, 0.47, −0.17)", "conduction_bottom_at": "near k = (0.3, 0, −0.5)", "least_direct_gap_eV": 4.12, "least_direct_gap_at": "near k = (0.3, 0, −0.5)", "sizes_of_the_largest_moments_within_atomic_spheres_μB": {"Fe": 3.73, "O": 0.21}}, "ground_state": {"method": "r²SCAN+U", "program": "dft", "energy_above_hull_meV_per_atom": 0, "band_gap_eV": 2.96, "magnetic_order": "ferrimagnetic", "kind_of_order_is_decided_in_this_method": false}, "notes_on_the_results": {"notes": ["The valence top is in the majority spin, and the conduction bottom in the other.", "The remaining notes are on the crystal's structure and ground state.", "The magnetic order is undecided, since the lowest states are too close to rank with confidence.", "The gap depends on the order: in r²SCAN+U and on the same k-points, another state, with opposed spins and no net moment, has a gap that is 0.11 eV wider."]}, "run_times": {"this_property": ["HSE06 single point with band energies (56 atoms, 9 k-points, bands at 3 k-points, spin-polarised): 2.3 min on 32 vCPUs (AMD EPYC)."]}}